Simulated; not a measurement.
{"formula": "Ir2Al9", "space_group": "P2_1/c", "property": "electric field gradients and quadrupole couplings", "method": {"name": "r²SCAN", "program": "dft", "known_error": "These runs use's own PAW data, which differ from the ground state's."}, "notes": ["The gradients are for atoms at rest. Vzz is the tensor's principal value of largest size. A coupling is the size of eQVzz/h, for the isotope's tabulated quadrupole moment Q (Stone, IAEA, INDC(NDS)-0833, 2021). A site's number counts its element's sites in the structure's order.", "Spin–orbit coupling is left out, which can move the gradients at and beside Ir. In our tests it moved some heavy elements' by next to nothing, and Bi's in Bi₂Se₃ by over half."], "caution": "Some of these results are doubtful; see the notes after them.", "structure": {"cell": {"a": 6.356, "b": 6.434, "c": 8.709, "beta": 95.09}, "sites": [["Ir", "4e", 0.2637, 0.1233, 0.8312], ["Al", "2a", 0, 0, 0], ["Al", "4e", 0.0984, 0.714, 0.2258], ["Al", "4e", 0.2142, 0.1045, 0.5393], ["Al", "4e", 0.3879, 0.6933, 0.4983], ["Al", "4e", 0.4023, 0.0198, 0.2719]], "relaxed_in": "r²SCAN", "starting_structure": "a guess, made by putting other elements into another crystal's structure, and relaxing or resizing it with learned potentials"}, "values": {"sites": {"Ir": {"Vzz_1e21_V_per_m2": 5.61, "asymmetry": 0.71, "Vzz_axis": "at 38° to its shortest bond (to Al)", "isotope": "191Ir", "quadrupole_coupling_size_MHz": 111, "highest_NQR_line_MHz": 59.8}, "Al1": {"Vzz_1e21_V_per_m2": -6.32, "asymmetry": 0.37, "isotope": "27Al", "quadrupole_coupling_size_MHz": 22.4, "highest_NQR_line_MHz": 6.55}, "Al2": {"Vzz_1e21_V_per_m2": 3.82, "asymmetry": 0.85, "isotope": "27Al", "quadrupole_coupling_size_MHz": 13.5, "highest_NQR_line_MHz": 3.67}, "Al3": {"Vzz_1e21_V_per_m2": -3.64, "asymmetry": 0.46, "isotope": "27Al", "quadrupole_coupling_size_MHz": 12.9, "highest_NQR_line_MHz": 3.73}, "Al4": {"Vzz_1e21_V_per_m2": 2.19, "asymmetry": 0.82, "isotope": "27Al", "quadrupole_coupling_size_MHz": 7.75, "highest_NQR_line_MHz": 2.11}, "Al5": {"Vzz_1e21_V_per_m2": -3.71, "asymmetry": 0.78, "isotope": "27Al", "quadrupole_coupling_size_MHz": 13.2, "highest_NQR_line_MHz": 3.61}}}, "ground_state": {"method": "r²SCAN", "program": "dft", "energy_above_hull_meV_per_atom": 0, "magnetic_order": "none"}, "notes_on_the_results": {"notes": ["By Löwdin's projections in the DFT code, Ir's d orbitals hold 8.22 electrons, and dxy + dx²−y² − (dxz + dyz)/2 − dz² is +0.01, with z along the axis of Vzz. These counts move charge from anions to cations, so they compare only between sites with like neighbours, and to about 0.03 electron. A positive imbalance makes Vzz more positive, but uneven p orbitals, which aren't counted, often outweigh it.", "The gradient at Ir is less sure than the known error says.", "At Al1, Al2, Al3, Al4 and Al5, a coarser mesh of k-points may change the gradient by up to a quarter, or by 0.04 × 10²¹ V/m² where it is small.", "Where the asymmetry is near 1, Vzz's sign and axis say little.", "The remaining notes are on the crystal's structure and ground state.", "The crystal's relaxation began in space group Pc with 22 atoms in the primitive cell, and ended within 0.03 Å of the higher symmetry of space group P2_1/c."]}, "run_times": {"this_property": ["r²SCAN single point with electric field gradients (22 atoms, 540 k-points): 2.4 min on 4 vCPUs (Intel Xeon).", "r²SCAN single point with electric field gradients on a coarser k-mesh as a check (22 atoms, 280 k-points): 88 s on 4 vCPUs (Intel Xeon).", "r²SCAN single point (22 atoms, 280 k-points): 23 s on 16 vCPUs (AMD EPYC).", "Together these used 22 vCPU-minutes."]}}